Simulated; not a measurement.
{"formula": "Li3BN2", "space_group": "P2_1/c", "property": "point defect", "of": {"defect": "Co on Li's site", "site": ["Li", "4e", 0.2428, 0.2078, 0.3136]}, "method": {"name": "HSE06 supercell at one k-point, with the atoms held where r²SCAN left them after a search in PBEsol, and corrected for its size", "program": "VASP 6.6.1, with our DFT code for the band gap and the permittivities, and pydefect 0.10.1 for the correction", "known_error": "Twelve levels of V to Ni in five semiconductors, none an oxide or halide, lay 0.2 eV too near the valence band on average and up to 0.75."}, "notes": ["Where Co has a partly filled d or f shell, its levels are less sure, since its structures and spins come from semilocal functionals, and a hybrid too can misplace such a shell.", "Only the nearest neighbours are listed, so longer bonds may be left out.", "The remaining notes are on the crystal's structure and ground state.", "The gap in r²SCAN is typically 20 to 30% too narrow, by our tests."], "caution": "Some of these results are doubtful; see the notes after them.", "values": {"host_band_gap_eV": 4.7, "stable_charges": [1, 0, -1, -2], "transition_levels": [{"charges": "+1/0", "above_valence_band_eV": 2.76, "below_conduction_band_eV": 1.95}, {"charges": "0/-1", "above_valence_band_eV": 3.71, "below_conduction_band_eV": 0.99}, {"charges": "-1/-2", "above_valence_band_eV": 4.3, "below_conduction_band_eV": 0.4}]}, "structure": {"cell": {"a": 5.105, "b": 7.039, "c": 6.722, "beta": 112.85}, "sites": [["Li", "4e", 0.2428, 0.2078, 0.3136], ["Li", "4e", 0.2487, 0.5126, 0.1247], ["Li", "4e", 0.2503, 0.5167, 0.5012], ["B", "4e", 0.2851, 0.6803, 0.8239], ["N", "4e", 0.0652, 0.5618, 0.7813], ["N", "4e", 0.4938, 0.2032, 0.1338]], "relaxed_in": "r²SCAN", "starting_structure": "a calculated one from the Materials Project"}, "ground_state": {"method": "r²SCAN", "program": "our DFT code", "energy_above_hull_meV_per_atom": 0, "magnetic_order": "none"}, "notes_on_the_results": {"notes": ["Charges from +4 to −2 were calculated, in a supercell of 96 atoms whose images lie 9.7 Å apart. There, at one mean-value k-point, away from Γ, VASP relaxed 39 defect structures with PBEsol, and then, with r²SCAN, the best at each charge that the defect held. A relaxation stops, often at its first step in the second functional, once it is predicted to gain under 4 meV more in the first or 8 meV in the second, and that gain is counted. One that runs out of steps may have up to 50 meV left. The size correction (after Kumagai and Oba) uses a static permittivity of 7.7 to 11.2 by axis. Of three sites it is on the one that is lowest at a charge of +2, by 0.03 and 0.34 eV in PBEsol. Its other charges were started only there, and on another site its levels may differ.", "VASP then ran HSE06 on six of the defect's structures and on the perfect cell, with the atoms held. Those are the states that were stable in r²SCAN or might become so, with any other spin that lay lowest in PBEsol but that neither of the two could hold, and the hybrid hasn't tested any other charge. The valence-band top is the perfect cell's highest level, moved by r²SCAN's step from its k-point to the true top, and the gap of 4.7 eV is HSE06's by our DFT code.", "As the Fermi level rises through the gap, the defect's charge goes from +1 to 0, then −1, then −2. (+1/0) lies 2.76 eV above the valence-band top and 1.95 eV below the conduction-band bottom. (0/−1) lies 3.71 eV above the valence-band top and 0.99 eV below the conduction-band bottom. (−1/−2) lies 4.30 eV above the valence-band top and 0.40 eV below the conduction-band bottom.", "Counting from the valence-band top, the study from r²SCAN's energies, in the same gap, has (+2/+1) at 0.31 eV; (+1/0) at 2.57 eV; (0/−1) at 3.40 eV; (−1/−2) at 4.05 eV.", "At a charge of +1, with three unpaired electrons and 92% of the atoms' spin on one Co, it has 4 N at 2.03 to 2.09 Å and 2 Li at 2.56 Å, where Li had 4 N at 2.08 to 2.17 Å and 2 Li at 2.50 Å. At a charge of 0, with two unpaired electrons and 95% of the atoms' spin on one Co, it has 3 N at 2.02 to 2.10 Å, 2 B at 2.34 to 2.46 Å and 2 Li at 2.67 Å, where Li had 4 N at 2.08 to 2.17 Å and 2 Li at 2.50 Å (of which 1 N is now 2.53 Å away), and lies 0.3 Å off the site. At a charge of −1, with one unpaired electron and 87% of the atoms' spin on one Co, it has 2 N at 1.93 to 1.95 Å, 2 B at 2.06 to 2.13 Å and 1 Li at 2.28 Å, where Li had 4 N at 2.08 to 2.17 Å and 2 Li at 2.50 Å (of which 2 Li are now 2.72 to 2.85 Å away and 2 N are now 2.79 to 2.84 Å away), and lies 0.8 Å off the site. At a charge of −2, it has 2 B at 1.90 to 1.95 Å, 2 N at 1.90 to 2.04 Å and 5 Li at 2.30 to 2.69 Å, where Li had 4 N at 2.08 to 2.17 Å and 3 Li at 2.50 to 2.64 Å (of which 2 N are now 2.92 to 3.14 Å away), and lies 1.1 Å off the site.", "In HSE06 some of the charge is in a band at a charge of +4, so that state is left out.", "HSE06 often makes so wide a gap too narrow, by a few tenths of an eV or, in the widest, by over 2 eV, so levels may lie further from one edge or both than is given, and one just inside the true gap may be missed."]}, "run_times": {"this_property": ["Our DFT code, r²SCAN single point (24 atoms, 48 k-points): 10 s on 4 vCPUs (Intel Xeon).", "Our DFT code, HSE06 single point with band energies (24 atoms, 24 k-points, bands at 3 k-points): 40 s on 16 vCPUs (AMD EPYC).", "Our DFT code, r²SCAN single point with band energies (24 atoms, 90 k-points, bands at 4 k-points): 18 s on 4 vCPUs (AMD EPYC).", "Our DFT code, r²SCAN DFPT Γ-point phonons, permittivity and Born charges with their ground state (24 atoms, 48 k-points, further k-points of its own for the field's response): 36 s on 16 vCPUs (AMD EPYC).", "pydefect, finite-size charge corrections, 46 runs: 2 to 3 s each on 4 vCPUs, summing to 1.8 min.", "Its runs, timed or not, include those on the perfect crystal, and the semilocal search for the defect's structures."]}}